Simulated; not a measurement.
{"formula": "W3MoSe2S6", "space_group": "P-6m2", "property": "band gap", "method": {"name": "HSE06, without phonons or spin–orbit coupling, but for the values that name the coupling", "program": "dft", "known_error": "In our tests on 150 semiconductors to which it gave 1 to 4 eV, HSE06 missed the measured gap by 0.3 eV on average, and was up to about 1 eV too narrow in ionic ones."}, "notes": ["The change that spin–orbit coupling makes to the gap is from HSE06 made self-consistent with it.", "In our tests on 16 gaps under 4 eV, HSE06 with the coupling was 0.2 eV narrower than measured on average, and it can be 1 eV narrower in an ionic crystal."], "values": {"band_gap_eV": 1.06, "gap_type": "direct", "valence_top_at": "K", "conduction_bottom_at": "K", "least_direct_gap_eV": 1.06, "band_gap_with_spin_orbit_eV": 0.77, "least_direct_gap_with_spin_orbit_eV": 0.77}, "structure": {"cell": {"a": 3.202, "c": 25.292}, "sites": [["W", "1a", 0, 0, 0], ["W", "2h", "1/3", "2/3", 0.2546], ["Mo", "1b", 0, 0, 0.5], ["Se", "2h", "1/3", "2/3", 0.0673], ["S", "2g", 0, 0, 0.1932], ["S", "2g", 0, 0, 0.3159], ["S", "2h", "1/3", "2/3", 0.4389]], "relaxed_in": "r²SCAN+rVV10", "starting_structure": "a calculated one from the Alexandria database"}, "ground_state": {"method": "r²SCAN+rVV10", "program": "dft", "energy_above_hull_meV_per_atom": 26, "band_gap_eV": 0.75, "band_gap_with_spin_orbit_eV": 0.57, "magnetic_order": "none"}, "notes_on_the_results": {"notes": ["The remaining notes are on the crystal's structure and ground state.", "The crystal's relaxation began in space group P3m1 with 12 atoms in the primitive cell, and ended within 0.03 Å of the higher symmetry of space group P-6m2."]}, "run_times": {"this_property": ["HSE06 single point with band energies, 2 runs (12 atoms, bands at 1 k-point): 20 s (25 k-points) and 80 s (162 k-points) on 16 vCPUs (AMD EPYC).", "HSE06 single point (12 atoms, 162 k-points): 2.1 min on 16 vCPUs (AMD EPYC).", "HSE06+SOC single point with band energies (12 atoms, 25 k-points, bands at 1 k-point): 2.8 min on 16 vCPUs (AMD EPYC).", "Together these used 1.8 vCPU-hours."]}}